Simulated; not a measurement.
{"material": "amorphous SiO₂/largely crystalline HfO₂ with an oxide layer of 50% Mo and 50% Ta", "family": "dipole layers between amorphous silica and largely crystalline hafnia", "design": {"dopant": "Mo", "codopant": "Ta", "share": 50}, "added_cations_1e14_per_cm2": {"Mo": 3.63, "Ta": 3.63}, "method": "Learned potentials made this structure. NEP89 quenched the two films, and PET-MAD relaxed them, and then, with every mass set to 25 u, melted the middle of the stack at 5000 K, held it at 3200 K for 4.5 ps, cooled it to 1400 K in 9 ps and then to 100 K, and relaxed it. r²SCAN at 500 eV (PAW, Γ point, dipole correction) then relaxed it for up to 12 steps, towards 0.12 eV/Å. Atoms tagged 0 stayed where the potentials put them, and those tagged 2 moved as one body. The undoped stacks' and crystalline oxides' values were calculated beforehand in the DFT code, with the same PAW files. A threshold shift is the vacuum step of a blank, which is the same stack with a layer of HfO₂, less this stack's.", "check_against_measurements": "This method missed its check: for six elements, differences between mean shifts were 0.32 V off, where 0.25 was allowed and predicting no change gives 0.44. That supports a large change's direction, and not its size. The other quantities are unchecked. No measured shift was compared for Mo.", "limits": "There is no silicon channel, gate metal or fixed charge, and the layer was put at the interface by hand. The potentials have no explicit long-range electrostatics. PET-MAD's energies favour large dipoles more than r²SCAN's do, so it probably exaggerates differences between layers. The slab's free faces can set its gap. The melt's height is fixed by an assumed volume for each oxide, which the added thickness mostly repeats.", "note": "This is one small glass. Its step scatters from glass to glass by 0.6 to 1.2 V, depending on the layer, so only the mean of many is a prediction. A state's shares are as the DFT code divides it among the atoms, and another division would give other shares.", "zero_of_the_shifts": "The blank only adds HfO₂ to HfO₂, which should shift nothing, yet its vacuum step lies 0.26 ± 0.05 V from that of the stack with no layer, for an unknown cause. So the zero of these shifts is unsure by about that much, and those from the blank were mostly more negative than the measured ones.", "threshold_shift_of_all_cells_V": {"mean": -0.344, "standard_error": 0.074, "cells": 125, "mean_from_the_stack_with_no_layer": -0.078}, "r2SCAN": {"vacuum_step_hafnia_less_silica_eV": -0.324, "slab_gap_eV": 1.811, "highest_filled_state_shares": {"Si": 0.0, "O": 0.94, "Hf": 0.06, "Mo": 0.0, "Ta": 0.0}, "lowest_empty_state_shares": {"Si": 0.0, "O": 0.36, "Hf": 0.03, "Mo": 0.56, "Ta": 0.05}, "threshold_shift_V": -1.529, "largest_force_left_eV_per_angstrom": 0.096, "dopants": {"Mo": {"effective_coordination_number": 4.74, "oxygen_bond_angstrom": 1.844, "share_of_its_oxygens_on_Si": 0.14, "share_of_its_oxygens_on_Hf": 0.52}, "Ta": {"effective_coordination_number": 4.86, "oxygen_bond_angstrom": 1.911, "share_of_its_oxygens_on_Si": 0.12, "share_of_its_oxygens_on_Hf": 0.47}}, "Si_O_Si_bridges": 45, "oxygens_on_one_Si": 6, "O_O_bonds": 0}, "structure_from_the_learned_potentials": {"cell_angstrom": [10.5, 10.5, 30.0], "elements": "Si Si Si O O O O O Si O O O O O O O O O Si O Si O O O Si O O O O O Si O Si O O Si Si O Si Si Si O O O Si O O O Si O O Si O Si Si O O O O O O O O Si O O O Si Si O Si Si Hf O O Hf Hf O Hf O O O O O O Hf O Hf O Hf Hf O O Hf Hf O O O O Hf O O Hf O O O O Hf Hf Hf O Hf O O O O O Hf O O O O O Hf O Hf Hf O Hf O O O Hf O Hf O O O O O Hf O O O O O Mo Ta Ta O O O O O Mo O O Mo O O O O O O O O O Ta O Mo O O Ta O", "tags": "101000110010010110110100101010110101100011110110011011010001100101011000122122212221121222221212122211121121112211112121112121221111222221211121111111111111111111111111111111", "positions_angstrom": [[4.69, 8.475, 11.246], [5.356, 6.507, 5.75], [5.549, 1.615, 9.062], [4.18, 5.397, 5.589], [1.628, 4.806, 5.517], [1.114, 8.47, 7.684], [4.838, 2.48, 10.194], [4.387, 4.937, 13.51], [8.049, 5.33, 5.962], [6.78, 2.412, 8.415], [10.126, 1.469, 13.163], [6.089, 2.103, 5.898], [2.906, 4.525, 7.813], [3.145, 3.014, 12.076], [0.042, 10.028, 5.885], [8.788, 2.906, 11.326], [4.476, 7.184, 12.186], [6.75, 5.894, 5.156], [2.823, 5.598, 9.027], [5.831, 9.428, 11.934], [1.043, 8.726, 6.092], [5.271, 8.056, 9.773], [2.514, 9.02, 5.532], [9.442, 9.755, 8.218], [0.718, 2.015, 9.293], [4.476, 9.098, 7.436], [3.196, 9.115, 11.172], [7.927, 3.803, 6.47], [1.02, 7.512, 11.893], [8.487, 1.21, 6.667], [9.49, 4.119, 10.488], [2.297, 2.262, 9.634], [0.017, 8.71, 8.842], [10.139, 5.16, 11.552], [3.513, 2.834, 5.876], [3.407, 3.12, 10.468], [9.447, 1.422, 11.674], [0.571, 7.324, 5.431], [4.574, 1.642, 6.249], [4.758, 7.742, 8.27], [2.964, 4.236, 13.115], [0.022, 1.159, 10.493], [8.256, 0.296, 11.609], [6.198, 0.39, 9.894], [0.358, 5.767, 5.87], [0.08, 3.481, 9.471], [0.86, 9.285, 10.06], [5.62, 6.753, 7.332], [9.351, 6.058, 8.396], [1.474, 5.928, 9.866], [8.652, 5.023, 9.448], [4.083, 9.208, 5.855], [3.619, 4.71, 10.147], [1.02, 5.993, 11.429], [9.804, 0.37, 7.089], [9.68, 7.393, 9.235], [4.896, 7.964, 5.131], [0.142, 5.61, 7.491], [4.504, 1.344, 7.854], [6.168, 1.491, 12.443], [1.076, 9.902, 12.638], [0.369, 1.413, 7.794], [4.37, 0.25, 5.431], [4.888, 6.516, 13.588], [9.456, 5.36, 5.135], [1.998, 5.318, 12.501], [3.315, 7.041, 8.436], [1.584, 8.967, 11.46], [6.634, 0.253, 11.452], [8.207, 6.273, 7.282], [3.06, 4.377, 6.19], [7.349, 2.369, 6.878], [8.362, 4.079, 17.83], [9.897, 5.203, 24.813], [6.4, 8.01, 24.868], [8.277, 10.34, 20.518], [1.15, 9.161, 24.437], [9.899, 10.453, 24.814], [8.148, 3.911, 24.442], [2.802, 3.934, 20.878], [1.149, 7.691, 23.047], [1.147, 5.167, 22.855], [2.898, 5.204, 24.809], [7.278, 4.122, 13.858], [3.806, 5.013, 16.728], [2.899, 1.328, 23.339], [7.639, 1.54, 15.026], [8.151, 9.16, 24.442], [6.396, 2.761, 24.869], [6.398, 1.324, 23.344], [1.148, 3.911, 24.437], [8.146, 2.44, 23.055], [2.992, 7.963, 17.896], [2.9, 6.577, 23.339], [8.119, 4.705, 20.846], [4.657, 10.417, 22.856], [6.425, 6.364, 21.169], [2.9, 8.014, 24.864], [4.654, 5.168, 22.857], [4.649, 3.911, 24.439], [0.962, 2.998, 19.253], [8.648, 8.371, 20.118], [1.118, 10.353, 20.593], [8.149, 7.69, 23.053], [8.167, 3.06, 19.59], [0.458, 1.049, 15.929], [8.148, 5.164, 22.859], [6.8, 7.414, 19.274], [4.475, 6.968, 16.92], [2.966, 2.377, 19.511], [4.651, 7.692, 23.051], [9.896, 1.325, 23.342], [3.164, 9.05, 20.509], [6.265, 3.757, 21.141], [4.472, 6.509, 19.176], [9.868, 6.3, 21.102], [8.148, 10.415, 22.859], [6.232, 2.434, 19.576], [6.398, 5.201, 24.816], [9.909, 0.744, 21.32], [1.422, 6.184, 19.3], [1.939, 0.591, 18.936], [1.147, 10.416, 22.855], [0.355, 1.485, 17.96], [9.902, 8.013, 24.865], [4.764, 10.304, 20.781], [4.652, 9.161, 24.44], [1.146, 2.44, 23.048], [0.804, 4.558, 20.698], [2.63, 2.447, 17.299], [0.144, 9.199, 15.039], [9.712, 5.188, 18.94], [6.4, 6.575, 23.343], [4.649, 2.442, 23.05], [9.898, 6.576, 23.341], [6.399, 10.451, 24.818], [2.9, 10.454, 24.808], [6.501, 1.042, 21.185], [2.897, 2.763, 24.863], [3.127, 6.507, 21.211], [4.682, 5.035, 20.713], [5.951, 7.99, 17.583], [9.899, 2.763, 24.866], [6.218, 9.085, 20.322], [6.518, 6.514, 13.632], [9.779, 3.702, 21.429], [7.336, 0.97, 16.993], [6.477, 2.466, 14.019], [3.468, 3.396, 16.0], [8.547, 10.02, 16.658], [8.607, 7.244, 15.098], [4.611, 3.627, 19.18], [7.367, 0.626, 18.804], [8.512, 7.398, 17.915], [2.734, 7.468, 19.635], [6.661, 2.744, 17.435], [0.333, 7.878, 17.504], [0.786, 0.389, 14.278], [5.872, 0.278, 16.558], [9.971, 0.078, 19.072], [9.138, 2.288, 17.298], [4.322, 7.208, 14.927], [4.956, 2.593, 15.098], [4.652, 1.09, 19.292], [7.134, 5.359, 18.972], [6.368, 5.707, 16.201], [2.338, 3.689, 14.527], [10.006, 7.161, 19.226], [8.817, 4.731, 15.873], [7.582, 5.71, 14.996], [2.415, 0.818, 14.3], [2.843, 1.101, 21.216], [9.495, 8.432, 16.344], [0.908, 8.387, 20.056]]}, "structure_after_r2SCAN": {"cell_angstrom": [10.5, 10.5, 30.0], "elements": "Si Si Si O O O O O Si O O O O O O O O O Si O Si O O O Si O O O O O Si O Si O O Si Si O Si Si Si O O O Si O O O Si O O Si O Si Si O O O O O O O O Si O O O Si Si O Si Si Hf O O Hf Hf O Hf O O O O O O Hf O Hf O Hf Hf O O Hf Hf O O O O Hf O O Hf O O O O Hf Hf Hf O Hf O O O O O Hf O O O O O Hf O Hf Hf O Hf O O O Hf O Hf O O O O O Hf O O O O O Mo Ta Ta O O O O O Mo O O Mo O O O O O O O O O Ta O Mo O O Ta O", "tags": "101000110010010110110100101010110101100011110110011011010001100101011000122122212221121222221212122211121121112211112121112121221111222221211121111111111111111111111111111111", "positions_angstrom": [[4.756, 8.411, 11.225], [5.356, 6.507, 5.75], [5.556, 1.601, 9.06], [4.18, 5.397, 5.589], [1.628, 4.806, 5.517], [1.114, 8.47, 7.684], [4.855, 2.466, 10.196], [4.441, 4.842, 13.431], [8.049, 5.33, 5.962], [6.78, 2.412, 8.415], [10.172, 1.421, 13.126], [6.089, 2.103, 5.898], [2.906, 4.525, 7.813], [3.092, 2.979, 12.031], [0.042, 10.028, 5.885], [8.828, 2.879, 11.303], [4.552, 7.113, 12.146], [6.75, 5.894, 5.156], [2.831, 5.593, 9.03], [5.898, 9.367, 11.899], [1.043, 8.726, 6.092], [5.331, 8.013, 9.748], [2.514, 9.02, 5.532], [9.442, 9.755, 8.218], [0.747, 2.011, 9.282], [4.476, 9.098, 7.436], [3.261, 9.039, 11.112], [7.927, 3.803, 6.47], [1.058, 7.505, 11.897], [8.487, 1.21, 6.667], [9.526, 4.11, 10.492], [2.331, 2.241, 9.579], [0.017, 8.71, 8.842], [10.156, 5.159, 11.564], [3.513, 2.834, 5.876], [3.417, 3.101, 10.443], [9.485, 1.393, 11.647], [0.571, 7.324, 5.431], [4.574, 1.642, 6.249], [4.758, 7.742, 8.27], [2.982, 4.191, 13.094], [0.06, 1.139, 10.465], [8.296, 0.265, 11.551], [6.201, 0.357, 9.864], [0.358, 5.767, 5.87], [0.134, 3.485, 9.488], [0.887, 9.261, 10.047], [5.62, 6.753, 7.332], [9.351, 6.058, 8.396], [1.489, 5.922, 9.876], [8.682, 5.004, 9.446], [4.083, 9.208, 5.855], [3.636, 4.695, 10.134], [1.046, 5.981, 11.446], [9.804, 0.37, 7.089], [9.678, 7.393, 9.231], [4.896, 7.964, 5.131], [0.142, 5.61, 7.491], [4.504, 1.344, 7.854], [6.187, 1.43, 12.394], [1.208, 9.924, 12.563], [0.369, 1.413, 7.794], [4.37, 0.25, 5.431], [4.978, 6.407, 13.529], [9.456, 5.36, 5.135], [2.031, 5.308, 12.507], [3.315, 7.041, 8.436], [1.654, 8.93, 11.42], [6.672, 0.208, 11.415], [8.207, 6.273, 7.282], [3.06, 4.377, 6.19], [7.349, 2.369, 6.878], [8.47, 3.917, 17.704], [9.996, 5.006, 24.704], [6.5, 7.813, 24.759], [8.373, 10.137, 20.427], [1.25, 8.964, 24.328], [9.998, 10.256, 24.705], [8.247, 3.713, 24.332], [2.907, 3.758, 20.756], [1.248, 7.494, 22.937], [1.246, 4.969, 22.746], [2.997, 5.006, 24.699], [7.372, 4.015, 13.751], [3.924, 4.867, 16.656], [2.998, 1.13, 23.229], [7.747, 1.437, 14.926], [8.25, 8.963, 24.332], [6.495, 2.563, 24.76], [6.497, 1.127, 23.234], [1.248, 3.714, 24.327], [8.246, 2.242, 22.946], [3.109, 7.814, 17.814], [2.999, 6.38, 23.229], [8.196, 4.512, 20.751], [4.756, 10.219, 22.747], [6.515, 6.169, 21.061], [2.999, 7.816, 24.755], [4.753, 4.97, 22.748], [4.748, 3.714, 24.33], [1.05, 2.796, 19.178], [8.75, 8.171, 19.996], [1.222, 10.145, 20.498], [8.249, 7.493, 22.943], [8.26, 2.9, 19.464], [0.525, 0.951, 15.863], [8.247, 4.966, 22.749], [6.912, 7.252, 19.19], [4.596, 6.822, 16.851], [3.07, 2.187, 19.408], [4.751, 7.494, 22.941], [9.996, 1.128, 23.232], [3.239, 8.88, 20.409], [6.36, 3.564, 21.026], [4.582, 6.322, 19.076], [9.966, 6.098, 20.94], [8.247, 10.217, 22.75], [6.336, 2.236, 19.464], [6.497, 5.004, 24.706], [10.006, 0.55, 21.214], [1.546, 6.004, 19.171], [2.033, 0.398, 18.835], [1.246, 10.219, 22.745], [0.436, 1.296, 17.907], [10.001, 7.815, 24.755], [4.858, 10.117, 20.68], [4.752, 8.964, 24.33], [1.246, 2.243, 22.938], [0.904, 4.378, 20.582], [2.704, 2.298, 17.224], [0.292, 9.12, 14.924], [9.882, 5.013, 18.723], [6.499, 6.377, 23.233], [4.749, 2.244, 22.94], [9.997, 6.378, 23.231], [6.498, 10.254, 24.708], [2.999, 10.256, 24.698], [6.603, 0.854, 21.072], [2.996, 2.566, 24.753], [3.234, 6.327, 21.094], [4.778, 4.839, 20.599], [6.053, 7.861, 17.518], [9.998, 2.565, 24.757], [6.319, 8.894, 20.255], [6.605, 6.394, 13.563], [9.876, 3.526, 21.296], [7.462, 0.802, 16.886], [6.555, 2.378, 13.975], [3.534, 3.263, 15.935], [8.678, 9.866, 16.525], [8.798, 7.086, 14.945], [4.723, 3.436, 19.065], [7.473, 0.432, 18.693], [8.641, 7.262, 17.758], [2.837, 7.289, 19.537], [6.76, 2.564, 17.326], [0.475, 7.722, 17.375], [0.876, 0.345, 14.216], [6.018, 0.095, 16.406], [10.063, -0.137, 18.984], [9.239, 2.124, 17.212], [4.418, 7.101, 14.864], [5.035, 2.491, 15.054], [4.75, 0.897, 19.188], [7.294, 5.222, 18.873], [6.513, 5.603, 16.118], [2.372, 3.636, 14.5], [10.115, 6.968, 19.077], [8.914, 4.551, 15.75], [7.714, 5.588, 14.892], [2.501, 0.805, 14.283], [2.944, 0.915, 21.107], [9.649, 8.282, 16.21], [1.015, 8.181, 19.945]]}, "run_times": ["melt and quench of 2 cells with the learned potential PET-MAD, 64 runs (174 atoms): 3,138 to 5,772 s each on 4 vCPUs (AMD EPYC, Intel Xeon).", "r²SCAN relaxation, 128 runs (174 atoms): 139 to 947 s each on 16 vCPUs (AMD EPYC, Intel Xeon).", "HSE06 single point, 4 runs (174 atoms): 534 to 1,585 s each on 16 vCPUs (AMD EPYC, Intel Xeon)."]}